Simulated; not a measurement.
{"material": "amorphous Si₈₅Al₉B₆ oxynitride with 62% N", "family": "silicate glasses and oxynitrides", "design": {"base": "Si", "second": "B", "second_percent": 6, "third": "Al", "third_percent": 9, "fourth": null, "fourth_percent": 0, "nitrogen": 62}, "nominal_atomic_percent": {"Al": 3.64, "B": 2.43, "N": 36.89, "O": 22.61, "Si": 34.42}, "method": "One cell of this glass, which learned potentials quenched from the melt and DFT then relaxed. One cell's values scatter about the glass's. Springs kept the hot anions from pairing. So fast a quench leaves more disorder than a real glass has, and the composition may really crystallise or unmix. VASP then calculated the cells in r²SCAN+rVV10 at one k-point, without spin. A cell counts as relaxed if no force is over 0.15 eV/Å. A learned potential proposes how the ions follow a strain or a field, and directions in which it slides are pinned. That can leave one cell's modulus a fifth too high. The moduli are Voigt's averages, an upper bound. Neighbours are counted within 1.32 times the cation's usual distance to its three nearest anions, and their means are over the cations. The mean bond length averages each kind of bond's median. The formation energy is from the elements' crystals and molecules, whose runs had their own cutoff and k-meshes, with no correction. The electrons' responses are plain r²SCAN's. The spectrum is of independent electrons on a finer mesh, with the empty bands raised by HSE06's shift. Tauc's line is fitted where α is 30,000 to 200,000 per cm, and no gap is given where it ends well below the cells' lowest transitions. The index is at 633 nm, from ε∞ in a finite field, with that spectrum's dispersion.", "check_against_measurements": {"summary": "Against measurements on dense films and bulk glasses of oxides and oxynitrides, this method's mean error, and its root-mean-square error in a change, were: density 1% low and 5% (45 cases); Young's modulus 18% low and 21% (29 cases); index 1% high and 3% (34 cases); dielectric constant κ 3% low and 37% (76 cases); Tauc gap 13% low and 23% (31 cases, and 1 with no value). Over amorphous materials of all sorts, they were 1% high and 2% for 50 bond lengths, and 1% high and 13% for 53 coordination numbers. No formation energy or thermal conductivity was compared.", "properties": {"density": {"bar": "met", "least_change_taken_as_resolved": "12%"}, "Young's modulus": {"bar": "missed, with an error in a change of 21% (23% among films), against a bar of 11% and 64% for predicting no change", "least_change_taken_as_resolved": "26%"}, "refractive index": {"bar": "missed, with an error in a change of 4.1% among films, against a bar of 3.5% and 19% for predicting no change", "least_change_taken_as_resolved": "7%"}, "dielectric constant κ": {"bar": "missed, with an error in a change of 37% (45% among films), against a bar of 15% and 90% for predicting no change", "least_change_taken_as_resolved": "57%"}, "Tauc gap": {"bar": "missed, with an error in a change of 23%, against a bar of 9% and 39% for predicting no change", "least_change_taken_as_resolved": "26%"}, "mean bond length": {"bar": "missed, with an error in a change of 2.7% among films, against a bar of 2% and 22% for predicting no change", "least_change_taken_as_resolved": "4%"}, "mean coordination number": {"bar": "missed, with an error in a change of 13% (15% among films), against a bar of 10% and 69% for predicting no change", "least_change_taken_as_resolved": "17%"}}}, "caution": "Some of these results are doubtful; see the notes after them.", "atoms_in_the_cell": {"Al": 4, "B": 2, "N": 36, "O": 23, "Si": 34}, "density_g_per_cm3": 2.917, "youngs_modulus_gpa": 208.813, "mean_coordination": 4.0, "mean_bond_length_angstrom": 1.709, "formation_energy_ev_per_atom": -1.755, "static_dielectric_constant": 7.292, "refractive_index": 1.86, "tauc_gap_ev": 5.109, "bulk_modulus_gpa": 138.377, "shear_modulus_gpa": 83.626, "electronic_dielectric_constant": 3.381, "hse06_gap_between_levels_at_gamma_ev": 4.302, "failures": [], "structure_from_the_learned_potential": {"cubic_cell_side_angstrom": 10.374, "positions_angstrom": {"Al": [[8.218, 7.209, 6.542], [5.105, 2.849, 3.459], [8.954, 6.073, 3.501], [0.787, 0.532, 9.583]], "B": [[2.592, 0.914, 5.123], [3.918, 5.145, 6.292]], "N": [[5.322, 8.32, 3.863], [1.685, 8.654, 6.687], [2.036, 7.145, 9.089], [7.509, 9.584, 8.712], [4.811, 8.841, 9.798], [6.864, 6.172, 7.336], [3.501, 10.136, 5.12], [1.019, 0.228, 2.051], [4.572, 1.186, 10.351], [8.741, 0.899, 2.136], [3.714, 9.802, 2.145], [8.043, 7.144, 4.639], [10.048, 6.653, 0.205], [0.185, 2.71, 2.582], [2.127, 5.7, 1.432], [2.858, 4.262, 5.928], [0.364, 3.268, 7.453], [9.554, 1.799, 5.276], [2.425, 1.822, 4.026], [1.426, 8.144, 1.473], [2.348, 2.229, 9.024], [8.572, 4.233, 3.685], [7.54, 9.975, 4.071], [4.231, 7.889, 7.389], [3.542, 3.919, 3.16], [3.656, 0.086, 7.831], [9.606, 7.863, 7.641], [6.508, 9.837, 1.149], [0.77, 4.006, 4.8], [3.89, 4.06, 0.232], [10.37, 2.088, 10.183], [5.509, 0.953, 2.936], [1.966, 1.423, 6.348], [4.69, 6.088, 5.434], [6.567, 8.468, 6.255], [10.128, 9.437, 9.869]], "O": [[6.06, 4.291, 9.289], [4.179, 5.154, 7.685], [7.384, 7.443, 10.278], [8.314, 3.273, 1.037], [0.222, 6.509, 3.286], [4.556, 6.391, 9.813], [6.162, 3.683, 2.381], [4.508, 2.558, 7.455], [9.292, 8.678, 1.938], [7.126, 3.4, 7.22], [8.532, 10.041, 6.479], [1.092, 4.627, 9.599], [2.551, 2.135, 1.347], [4.688, 6.074, 2.387], [2.401, 10.063, 10.19], [5.588, 2.829, 5.107], [6.291, 0.888, 6.738], [2.776, 7.165, 3.712], [0.834, 5.936, 6.909], [10.306, 0.549, 7.878], [7.995, 5.704, 1.675], [8.388, 5.1, 9.229], [10.124, 9.822, 4.212]], "Si": [[5.918, 2.468, 6.612], [3.956, 10.238, 9.44], [7.19, 0.272, 2.521], [5.01, 0.289, 1.378], [0.804, 3.148, 9.12], [0.969, 7.466, 7.551], [8.91, 0.212, 4.98], [4.59, 4.88, 9.273], [5.539, 7.05, 6.674], [3.222, 9.177, 6.686], [1.161, 4.457, 6.407], [7.156, 4.739, 8.186], [2.223, 9.586, 1.441], [7.666, 4.135, 2.246], [6.99, 9.888, 7.119], [9.295, 9.378, 8.379], [3.134, 1.687, 7.569], [9.881, 10.038, 2.614], [1.312, 6.061, 10.295], [3.396, 2.463, 0.047], [9.841, 3.179, 4.096], [4.441, 9.825, 3.713], [3.613, 4.925, 1.778], [1.611, 6.849, 2.602], [1.578, 1.756, 2.556], [3.77, 7.545, 9.003], [10.262, 8.256, 0.673], [6.6, 8.869, 10.071], [6.933, 8.412, 4.536], [2.43, 3.587, 4.393], [8.419, 6.178, 0.084], [0.278, 1.728, 6.663], [4.384, 6.808, 3.832], [9.513, 2.23, 1.27]]}}, "structure_relaxed_by_dft": {"cubic_cell_side_angstrom": 10.367, "positions_angstrom": {"Al": [[8.217, 7.207, 6.535], [5.103, 2.849, 3.457], [8.946, 6.074, 3.497], [0.786, 0.533, 9.57]], "B": [[2.584, 0.91, 5.115], [3.926, 5.138, 6.285]], "N": [[5.322, 8.312, 3.856], [1.673, 8.66, 6.682], [2.035, 7.14, 9.076], [7.5, 9.586, 8.711], [4.807, 8.839, 9.797], [6.872, 6.159, 7.331], [3.504, 10.126, 5.116], [1.021, 0.225, 2.065], [4.57, 1.19, 10.341], [8.739, 0.9, 2.149], [3.714, 9.791, 2.138], [8.044, 7.145, 4.634], [10.043, 6.645, 0.211], [0.186, 2.718, 2.578], [2.129, 5.701, 1.428], [2.853, 4.275, 5.924], [0.357, 3.271, 7.451], [9.536, 1.798, 5.269], [2.43, 1.815, 4.015], [1.422, 8.136, 1.466], [2.34, 2.227, 9.016], [8.56, 4.235, 3.685], [7.526, 9.976, 4.08], [4.225, 7.876, 7.378], [3.538, 3.918, 3.159], [3.645, 0.083, 7.823], [9.593, 7.855, 7.637], [6.513, 9.84, 1.146], [0.768, 3.987, 4.805], [3.883, 4.06, 0.229], [10.359, 2.086, 10.18], [5.509, 0.953, 2.931], [1.956, 1.423, 6.334], [4.695, 6.076, 5.423], [6.568, 8.452, 6.259], [10.116, 9.431, 9.852]], "O": [[6.062, 4.29, 9.292], [4.202, 5.152, 7.679], [7.383, 7.443, 10.275], [8.309, 3.277, 1.043], [0.225, 6.491, 3.29], [4.553, 6.394, 9.811], [6.149, 3.682, 2.371], [4.504, 2.548, 7.442], [9.283, 8.674, 1.941], [7.128, 3.38, 7.229], [8.529, 10.022, 6.486], [1.107, 4.625, 9.587], [2.546, 2.135, 1.34], [4.695, 6.069, 2.376], [2.388, 10.062, 10.18], [5.591, 2.835, 5.101], [6.291, 0.882, 6.719], [2.785, 7.163, 3.7], [0.818, 5.932, 6.902], [10.294, 0.558, 7.872], [7.986, 5.71, 1.681], [8.389, 5.087, 9.232], [10.11, 9.8, 4.229]], "Si": [[5.919, 2.46, 6.606], [3.954, 10.236, 9.431], [7.188, 0.273, 2.524], [5.008, 0.289, 1.372], [0.794, 3.149, 9.115], [0.956, 7.465, 7.537], [8.897, 0.211, 4.988], [4.591, 4.882, 9.274], [5.539, 7.033, 6.672], [3.216, 9.17, 6.676], [1.16, 4.456, 6.406], [7.159, 4.728, 8.185], [2.22, 9.577, 1.44], [7.654, 4.141, 2.247], [6.981, 9.875, 7.12], [9.286, 9.38, 8.359], [3.122, 1.684, 7.558], [9.881, 10.029, 2.63], [1.317, 6.062, 10.285], [3.392, 2.462, 0.041], [9.828, 3.179, 4.092], [4.44, 9.812, 3.707], [3.613, 4.922, 1.776], [1.608, 6.846, 2.6], [1.577, 1.758, 2.551], [3.759, 7.539, 8.996], [10.248, 8.253, 0.67], [6.597, 8.87, 10.062], [6.927, 8.403, 4.536], [2.429, 3.583, 4.396], [8.417, 6.177, 0.086], [0.274, 1.736, 6.654], [4.393, 6.799, 3.828], [9.506, 2.23, 1.271]]}}, "notes_on_the_results": {"known_limit": "Over the 6 cells of amorphous Si₈₅Al₉B₆ oxynitride with 62% N, 2 of the 15 B atoms have only two neighbours. The learned potential's fast quench often leaves such atoms, so boron's coordination here, and the properties that depend on it, needn't be a real glass's."}, "run_times": ["melt and quench on the learned potential PET-MAD-S 1.6 (with VASP's single points, to correct its pressure), 6 runs (99 to 101 atoms): 5,025 to 6,547 s each on 4 vCPUs (AMD EPYC).", "r²SCAN+rVV10 relaxation in VASP, 6 runs (99 to 101 atoms): 244 to 641 s each on 16 vCPUs (AMD EPYC).", "r²SCAN response to a field in VASP, 4 runs (99 to 101 atoms): 540 to 1,094 s each on 16 vCPUs (AMD EPYC, Intel Xeon).", "r²SCAN+rVV10 force constants in VASP, 4 runs (99 to 101 atoms): 472 to 533 s each on 16 vCPUs (AMD EPYC).", "r²SCAN+rVV10 elastic constants in VASP, 6 runs (99 to 101 atoms): 588 to 836 s each on 16 vCPUs (AMD EPYC, Intel Xeon).", "HSE06 levels in VASP, 4 runs (99 to 101 atoms): 67 to 133 s each on 16 vCPUs (AMD EPYC).", "r²SCAN optical spectrum in VASP, 4 runs (99 to 101 atoms): 553 to 647 s each on 16 vCPUs (AMD EPYC, Intel Xeon)."]}